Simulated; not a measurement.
{"formula": "CsAsF4", "space_group": "P2_1", "property": "large polarons", "method": {"name": "r²SCAN, by Fröhlich's model and Feynman's solution of it, from the band masses, the Born charges and the vibrations at Γ", "program": "dft", "known_error": "In our tests on six simple semiconductors and halides, the electrons' coupling lay within 20% of the value that follows from measurements in five (listed by Devreese, arXiv:cond-mat/0004497) and was half of it in CuCl (whose measured phonon we took from memory), and holes, edges of d or f bands and compounds of Pb, Bi or Po weren't tested."}, "notes": ["Spin–orbit coupling is left out. Where an edge is made of the levels of As, other than s levels, it can change that carrier's mass severalfold, and the other values change with the mass.", "Masses are in electron masses, at the polar phonons' energy from each band edge, and α is the Fröhlich coupling. The model leaves out short-range forces, which can trap a carrier whatever its α.", "Here k is in the reciprocal vectors of the cell that is given.", "The remaining notes are on the crystal's structure and ground state.", "The gap of a halide in r²SCAN is typically 25 to 35% too narrow, by our tests."], "values": {"electron_frohlich_coupling": 9.83, "electron_polaron_binding_meV": null, "electron_polaron_mass_m_e": null, "hole_frohlich_coupling": 24.3, "hole_polaron_binding_meV": null, "hole_polaron_mass_m_e": null, "mean_longitudinal_polar_phonon_meV": 27}, "structure": {"cell": {"a": 6.611, "b": 4.809, "c": 8.495, "beta": 111.87}, "sites": [["Cs", "2a", 0.0985, 0, 0.282], ["As", "2a", 0.4565, 1.0081, 0.8086], ["F", "2a", 0.1544, -0.0049, 0.6623], ["F", "2a", 0.233, 0.4756, 0.0892], ["F", "2a", 0.4529, 0.6437, 0.7804], ["F", "2a", 0.4963, 0.586, 0.3769]], "relaxed_in": "r²SCAN", "starting_structure": "a measured one from the Crystallography Open Database"}, "ground_state": {"method": "r²SCAN", "program": "dft", "energy_above_hull_meV_per_atom": 0, "magnetic_order": "none"}, "notes_on_the_results": {"notes": ["ε∞ is 2.16 and ε₀ is 5.70, and 1/ε∞ − 1/ε₀, as a mean over directions, is 0.285. The longitudinal polar modes that screen most lie between 10 and 75 meV. One mean stands for them only roughly.", "Electrons, at a point near k = (0, 0.4, 0.5): the conductivity mass is 1.5, and α uses ⟨√m⟩² = 2.0. Summed over the polar modes, α is 9.83, and with a mean phonon of 27 meV the length √(ħ/2mω) is 8.3 Å. The polaron is bound by 361 meV, and its mass is 680. With the band's anisotropy, the coupling is taken to add to the polaron's mass as α = 13.17 would in a round band. By direction and band, the masses run from about 0.68 to 6.0 or more, so one mass stands for them only roughly. The polaron's binding and mass count as no value, since so strongly coupled a carrier may well trap itself and hop, which a large polaron's model doesn't describe.", "Holes, at a point near k = (0.5, 0.31, 0): the conductivity mass is 9.7, and α uses ⟨√m⟩² = 12. Summed over the polar modes, α is 24.28, and with a mean phonon of 28 meV the length √(ħ/2mω) is 3.3 Å. The polaron is bound by 1840 meV, and its mass is 160000. With the band's anisotropy, the coupling is taken to add to the polaron's mass as α = 30.76 would in a round band. By direction and band, the masses run from about 6.0 to 64 or more, so one mass stands for them only roughly. The polaron's binding and mass count as no value, since so strongly coupled a carrier may well trap itself and hop, which a large polaron's model doesn't describe. At a point near k = (0, 0.4, 0.5) the valence bands are within 0.02 eV of this edge, which a parabola with that conductivity mass wouldn't be, so the holes' values are rough."]}, "run_times": {"this_property": ["r²SCAN DFPT Γ-point phonons, permittivity and Born charges with their ground state (12 atoms, 36 k-points, further k-points of its own for the field's response): 25 s on 16 vCPUs (AMD EPYC).", "r²SCAN single point with band energies, 2 runs (12 atoms, 36 k-points, bands at 196 k-points): 14 to 15 s each on 16 vCPUs (AMD EPYC).", "Together these used 14 vCPU-minutes."]}}